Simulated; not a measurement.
{"formula": "Y2Pt4InAl", "space_group": "P-3m1", "property": "relaxed structure and formation energy", "method": {"name": "r²SCAN", "program": "our DFT code", "known_error": "On alloys and other crystals with few anions or none in our tests, it missed measured formation enthalpies by 0.05 eV per atom and volumes by 1.5% on average. Its competing phases and elements may have used any of our builds. Put on one zero, their energies agreed within 0.13 meV per atom in nine of ten, but about one magnetic run in fifty ended in another state."}, "notes": ["A learned potential took the relaxation's first steps, and DFT finished it. No distortion of lower symmetry was looked for, except any that an order of spins or orbitals brings, so the crystal may be unstable against one.", "The values with spin–orbit coupling rest on a further run, with no atom moved. All the others leave it out. In our tests on six compounds, our DFT code and VASP differed by 0.01 eV per atom on average in the coupling's effect on the formation energy.", "The hull is built from a list of measured and predicted phases of these elements, in the same method. Most of those were relaxed by a learned potential and then loosely by DFT, which in a few left the potential's cell as it was.", "In our tests the cohesive energies of 22 transition metals missed by 0.4 eV per atom on average, and a compound carries its elements' errors in proportion.", "The states at the Fermi level are averaged over about 0.1 eV.", "A label such as Pt1 counts that element's sites, in the structure's order.", "Our list of phases has no other structure of this formula, so none was compared."], "structure": {"cell": {"a": 4.428, "c": 9.164}, "sites": [["Y", "2d", "1/3", "2/3", 0.2539], ["Pt", "2d", "1/3", "2/3", 0.58], ["Pt", "2d", "1/3", "2/3", 0.9036], ["In", "1a", 0, 0, 0], ["Al", "1b", 0, 0, 0.5]], "relaxed_in": "r²SCAN", "before_relaxation": {"source": "a calculated one from the Open Quantum Materials Database", "space_group": "P-3m1", "cell": {"a": 4.48, "c": 9.148}, "sites": [["Y", "2d", "1/3", "2/3", 0.2536], ["Pt", "2d", "1/3", "2/3", 0.58], ["Pt", "2d", "1/3", "2/3", 0.9039], ["In", "1a", 0, 0, 0], ["Al", "1b", 0, 0, 0.5]]}}, "values": {"formation_energy_eV_per_atom": -1.148, "energy_above_hull_meV_per_atom": 42, "cohesive_energy_eV_per_atom": 5.77, "band_gap_eV": 0.0, "states_at_fermi_level_per_eV_per_atom": 0.5, "unenhanced_sommerfeld_coefficient_mJ_per_K2_per_mol_of_atoms": 1.17, "density_g_per_cm3": 11.74, "volume_Å3_per_atom": 19.45, "magnetic_order": "none", "formation_energy_with_spin_orbit_eV_per_atom": -1.116, "band_gap_with_spin_orbit_eV": 0.0, "states_at_fermi_level_with_spin_orbit_per_eV_per_atom": 0.52, "dimensions_of_bonding": 3, "is_polar": false, "nearest_neighbours_Å": {"Pt–Al": 2.66, "Pt–In": 2.7, "Y–Pt": 2.94}, "neighbours": {"Y": "8 Pt at 2.94 to 3.21 Å, 3 Al at 3.41 Å and 3 In at 3.46 Å", "Pt1": "3 Al at 2.66 Å, 4 Pt (3 at 2.95 and 1 at 2.97 Å) and 4 Y (3 at 2.98 and 1 at 2.99 Å)", "Pt2": "3 In at 2.70 Å, 4 Y (3 at 2.94 and 1 at 3.21 Å) and 4 Pt (1 at 2.97 and 3 at 3.11 Å)", "In": "6 Pt at 2.70 Å and 6 Y at 3.46 Å", "Al": "6 Pt at 2.66 Å and 6 Y at 3.41 Å"}, "lowest_mixture_of_other_formulas": [{"formula": "Y6Pt13Al4", "space_group": "Im-3m", "share_of_atoms": 0.359, "formation_energy_eV_per_atom": -1.282}, {"formula": "YPt2In", "space_group": "P6_3/mmc", "share_of_atoms": 0.312, "formation_energy_eV_per_atom": -1.073, "structure_is_from": "the Materials Project"}, {"formula": "YPt3Al2", "space_group": "P6_3/mmc", "share_of_atoms": 0.188, "formation_energy_eV_per_atom": -1.257, "structure_is_from": "OQMD"}, {"formula": "YPtIn", "space_group": "P-62m", "share_of_atoms": 0.141, "formation_energy_eV_per_atom": -1.126, "structure_is_from": "the Materials Project"}], "energy_above_that_mixture_meV_per_atom": 42}, "notes_on_the_results": {"notes": ["The formation energy is relative to hcp Y (ferromagnetic in r²SCAN, unlike the real metal; the moments lower that metal by about 40 meV per Y atom), fcc Pt, tetragonal In and fcc Al.", "No lower state came from starting with parallel or opposed spins."]}, "run_times": {"relaxation_and_ground_state": ["The learned potential PET-MAD, first guess at the structure, which DFT may not use (8 atoms): 11 s on 4 vCPUs (Intel Xeon).", "Our DFT code, r²SCAN single point, 8 runs (8 atoms): from 6 s (256 k-points, light settings) to 23 s (726 k-points) on 4 vCPUs, summing to 1.7 min.", "Our DFT code, r²SCAN single point, 4 runs (16 atoms, 128 k-points, spin-polarised, light settings): 5 to 14 s each on 16 vCPUs (AMD EPYC), summing to 37 s.", "Our DFT code, r²SCAN relaxation (8 atoms, 300 k-points, 5 steps): 6 s on 16 vCPUs (AMD EPYC).", "Our DFT code, r²SCAN single point with band energies (8 atoms, 375 k-points, bands at 191 k-points): 6 s on 16 vCPUs (AMD EPYC).", "Our DFT code, r²SCAN single point with density of states (8 atoms, 196 k-points, 1,568-point k-mesh for the density of states): 6 s on 16 vCPUs (AMD EPYC).", "Our DFT code, r²SCAN+SOC single point with density of states (8 atoms, 196 k-points, 1,568-point k-mesh for the density of states): 16 s on 16 vCPUs (AMD EPYC).", "Together these used 27 vCPU-minutes."]}}